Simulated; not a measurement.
{"formula": "Ba3O", "space_group": "Cmme", "property": "plasma frequency and Fermi velocity", "method": {"name": "r²SCAN+rVV10", "program": "The DFT code and BoltzTraP2 26.3.1", "known_error": "In our tests on 28 metals, its plasma frequencies missed the measured ones by 13% in the median and were mostly too high, most of all in the magnets Fe and FeSn, at 1.7 and 2.6 times the measured."}, "notes": ["Those differ slightly, which adds to the error of any difference between the runs, and can by itself fail a check.", "BoltzTraP2 interpolated the bands from 240 irreducible k-points. The sums over the Fermi surface are at 300 K, without spin–orbit coupling. The plasma frequency is Drude's, unscreened. All electrons are taken to have one mean free path λ, which isn't calculated. Correlations that make electrons heavier are left out.", "These are the figures of the magnetic order that is given, and can change much with that order.", "The remaining notes are on the crystal's structure and ground state.", "r²SCAN+rVV10 can give a metal moments that are too large, or that the real one lacks, and can choose the wrong order."], "values": {"plasma_frequency_eV": 1.53, "rms_fermi_velocity_1e5_m_per_s": 2.36, "resistivity_times_mean_free_path_1e-16_ohm_m2": 54.4, "lowest_plasma_frequency_eV": 0.96, "highest_plasma_frequency_eV": 2.06, "resistivity_times_mean_free_path_along_best_axis_1e-16_ohm_m2": 31.2, "resistivity_times_mean_free_path_along_worst_axis_1e-16_ohm_m2": 124, "spin_polarisation_of_current_percent": -4}, "structure": {"cell": {"a": 6.363, "b": 20.355, "c": 6.657}, "sites": [["Ba", "4g", 0, 0.25, 0.2515], ["Ba", "8m", 0, 0.067, 0.7995], ["O", "4a", 0.25, 0, 0]], "relaxed_in": "r²SCAN+rVV10", "starting_structure": "a calculated one, made by putting other elements into a structure from the Materials Project or the Crystallography Open Database and relaxing it with the learned potential PET-OMat"}, "ground_state": {"method": "r²SCAN+rVV10", "program": "dft", "energy_above_hull_meV_per_atom": 37, "magnetic_order": "ferromagnetic"}, "notes_on_the_results": {"notes": ["The plasma frequency is 2.06 eV along a, 1.38 along c and 0.96 along b, with a root mean square of 1.53.", "The resistivity times λ is 31.2 × 10⁻¹⁶ Ω m² along a, 66.6 along c and 124 along b, with a harmonic mean of 54.4.", "The mean plasma frequency is 1.06 eV for the majority spin and 1.11 eV for the minority spin, which add in squares. In these sums the two spins have 0.63 and 0.24 states per eV and atom, with root-mean-square velocities of 1.92 and 3.24 × 10⁵ m/s. With one relaxation time, the current's spin polarisation is 4%, in favour of the minority spin."]}, "run_times": {"this_property": ["r²SCAN+rVV10 single point with band energies, 6 runs (8 atoms, 216 k-points, spin-polarised): from 27 s (bands at 42 k-points) to 50 s (bands at 240 k-points) on 16 vCPUs (AMD EPYC), summing to 3.5 min.", "r²SCAN+rVV10 single point with band energies, 5 runs (8 atoms, 216 k-points, spin-polarised): from 2.4 min (bands at 99 k-points) to 5.7 min (bands at 240 k-points) on 16 vCPUs (AMD EPYC), summing to 21 min.", "r²SCAN+rVV10 single point with band energies, 3 runs (8 atoms, 216 k-points, spin-polarised): from 1.7 min to 2.4 min (both of those: bands at 320 k-points) on 32 vCPUs (AMD EPYC), summing to 6.0 min.", "BoltzTraP2, band interpolation and Boltzmann transport, 3 runs (8 atoms, 12 bands): from 2 s (42 irreducible k-points) to 2 s (240 irreducible k-points) on 4 vCPUs (Intel Xeon), summing to 6 s.", "Together these used 9.8 vCPU-hours."]}}